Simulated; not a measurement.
{"title": "Si₂H₅* + H* → SiH₂* + SiH₄(g), at two bonded surface atoms (Si–Si₂H₅ and Si–H) on otherwise H-covered Si(110)", "sort": "elimination from an adsorbed fragment", "process": "epitaxy on Si from the vapour, or its doping, pretreatment or contamination", "equation": "Si₂H₅* + H* → SiH₂* + SiH₄(g)", "surface": "H-covered Si(110): unreconstructed. Each dangling bond bears H, except at the reacting site. The site is two bonded surface atoms (Si and Si), of which the first bears Si₂H₅ and the second H. In the equation, * marks a group on the surface.", "series": [{"series": "elimination from an adsorbed fragment, as the reaction changes (crystal: Si; face: (110); cover of the other sites: H; site: two bonded surface atoms)", "what_changes": "the reaction", "here": "Si₂H₅* + H* → SiH₂* + SiH₄(g), at two bonded surface atoms (Si–Si₂H₅ and Si–H)"}, {"series": "elimination from an adsorbed fragment, as the face changes (reaction: Si₂H₅* + H* → SiH₂* + SiH₄(g); crystal: Si; cover of the other sites: H)", "what_changes": "the face", "here": "(110), at two bonded surface atoms (Si–Si₂H₅ and Si–H)"}, {"series": "elimination from an adsorbed fragment, as the crystal changes (reaction: Si₂H₅* + H* → SiH₂* + SiH₄(g); face: (110); cover of the other sites: H; site: two bonded surface atoms)", "what_changes": "the crystal", "here": "Si, at two bonded surface atoms (Si–Si₂H₅ and Si–H)"}, {"series": "elimination from an adsorbed fragment, as the site's atoms change (reaction: Si₂H₅* + H* → SiH₂* + SiH₄(g); crystal: Si; face: (110); cover of the other sites: H; site: two bonded surface atoms)", "what_changes": "the site's atoms", "here": "at two bonded surface atoms (Si–Si₂H₅ and Si–H)"}], "method": {"slab": "The slab has 5 atomic layers, and was built at the bulk's r²SCAN+rVV10 lattice constants. Its lowest layer is held, as is the underside's ending of H. The top's reconstruction and cover were chosen, and weren't tested against others. For this record DFT relaxed all but the 24 held atoms of the slab's 90 (Si₆₂H₂₈), in a periodic cell of 11.53 by 10.87 Å at 90° (1.25 nm²) that is 27.5 Å high. Any DFT that went into making the slab beforehand, as for its lattice constants, was done in our DFT code, another plane-wave PAW code.", "dft": "Plane-wave PAW DFT in VASP 6.6.1, with a cutoff of 500 eV, a 2×2 mesh of k-points shifted from Γ by 0.5 and 0.5 of a step, Gaussian smearing of 0.02 eV and a dipole correction. Each gas is one molecule in a box, at the same cutoff. The PAW datasets are VASP's H_GW and Si, whose projectors are applied in real space on slabs. Structures were converged on r²SCAN+rVV10's own forces, to 0.03 eV/Å unless a doubt says otherwise, by our optimiser, in which a learned potential only chooses the next point. Each energy is then a single point from a fresh start, with its total moment held at a whole number. Where a closed shell on a slab had orbitals that polarise easily, or a narrow gap, a start with opposed moments was tried too, and a triplet if that won, if the gap was narrow or, in r²SCAN+rVV10, if one atom had filled and empty levels close together. A molecule with a small gap was tried at other total moments. Other methods began from r²SCAN+rVV10's moments, and on a slab kept an open shell's total. The lowest state is given, and that search can miss a lower one. The values in HSE06-D3(BJ), rev-vdW-DF2 and RPBE are such single points on r²SCAN+rVV10's structures, and not those methods' own minima or saddles. RPBE has no dispersion term, so can put a state that dispersion binds, as it does a large adsorbed molecule, far too high. Short launches in RPBE start each run, seed its spins, and print the charges of r²SCAN+rVV10's orbitals, which they then hold still. Their energies and forces, of which VASP can warn, aren't used.", "search": "Paths were searched with the potential PET-MAD (PET-MAD-S 1.6, learned from r²SCAN without spin), with D3(BJ) added. From 2 choices of reacting atoms it relaxed 95 poses with the bonds half made, tried to climb from 4 of them to saddles, and drove the bonds from 10 other starts, and found 9 paths, repeats included. The choices were of these sorts: the group's SiH₃ leaves with the other site's H; the group's SiH₃ leaves with the other site's H, and its Si atom bonds to that site. 4 of the lowest paths were then tried in DFT. The record gives one that runs downhill from the gas if there is one, and otherwise the lowest, preferring those without side reactions. Each saddle has a negative curvature in DFT, and was followed down on both sides. A lower path, or another reaction altogether, may exist.", "clusters": "A value “on a cluster” is the slab's in HSE06-D3(BJ), plus the named method's less HSE06-D3(BJ)'s on H14Si6, which is cut from each structure around the reacting atoms, with H on its 7 cut bonds. A gas is its own cluster. Those runs are PySCF's, all-electron and scalar-relativistic (X2C), with density fitting and no counterpoise correction. The functionals are in x2c-TZVPPall with added diffuse functions, and the VV10 and rVV10 terms are evaluated on densities that were converged without them. CCSD(T) is on restricted Hartree–Fock orbitals in x2c-TZVPPall, with a frozen core, and without the empty natural orbitals that MP2 and HSE06 hardly fill. MP2 adds those orbitals and the step to x2c-QZVPPall with diffuse functions, without extrapolating. Whatever the cluster leaves out, such as most of a molecule's binding by dispersion, stays the hybrid's. As a test of the cut, the change from r²SCAN+rVV10 to HSE06-D3(BJ) in the barrier differs by 0.00 eV between cluster and slab, or 0% of that value. In six other cases, ωB97M-V's values on a cluster lay a mean 0.07 eV (6%) from its values on the whole slab in our DFT code, mostly binding more, and 0.19 eV (25%) for one adsorption.", "zero_point_terms": "They are harmonic, from the vibrations of 13 atoms at and around the reacting bonds, with all the others held. Each is for r²SCAN+rVV10's own states, and needn't suit a method whose value is between others. DFT's are from central differences of 0.03 Å, which soften the turning of an X–H, so that a free H₂'s or HF's reads up to about 200i cm⁻¹. "}, "known_errors": ["This sort of step hasn't been checked against measurements. Where 17 of our saddles' energies from the gas were set against experiments, mostly for small molecules on silicon and metals, r²SCAN+rVV10 was off by 0.38 eV on average (70% of their mean size), and too low in 16. On the same structures the error was 0.30 eV (55%) in rev-vdW-DF2, 0.28 eV (51%) in RPBE. These checks, and any counts of repeated searches, are from calculations in our DFT code, another code. On our DFT code's structures for 81 cases, VASP's barriers and energies differed from that code's by a mean 0.016 eV in r²SCAN+rVV10 (1.4% of their mean size), by 0.009 eV or less in HSE06-D3(BJ) and RPBE (under 1%), and by 0.031 eV in rev-vdW-DF2 (3%). In the 38 quickest of 64 cases that were repeated whole, r²SCAN+rVV10's values differed by a median 0.013 eV (1%). But three of those searches ended with another path or site, and had values up to fourfold, or 1.5 eV, apart.", "In 94 random steps of this kind, a second search with two to four times the tries found a path more than 0.1 eV lower, or one with no barrier, in 6, where barriers averaged 1.0 eV. Six slower ones hadn't ended, and neither search can find a mechanism that wasn't among its routes.", "In our DFT code, a finer k-mesh moved barriers and reaction energies by under 0.01 eV on average (under 1%), and by 0.17 eV at most.", "Energies are electronic ones, extrapolated to no smearing, with no zero-point, thermal or entropy terms and no spin–orbit coupling. They hold for this slab and coverage, and the slab's size wasn't varied for this case."], "doubts": ["Some of these results are doubtful; see the notes after them."], "reacting_bonds": {"site_and_mechanism": "the group's SiH₃ leaves with the other site's H, and its Si atom bonds to that site", "bonds_to_form": ["Si85–H83", "Si84–Si2"], "bonds_to_break": ["Si84–Si85", "Si2–H83"]}, "outcome": "One saddle was found on the path.", "values": [{"quantity": "barrier", "definition": "The energy of the saddle less that of the surface before the step.", "eV": {"r²SCAN+rVV10": 2.88, "CCSD(T) on a cluster": 3.09, "HSE06-D3(BJ)": 2.85, "rev-vdW-DF2": 2.7, "RPBE": 2.87, "ωB97M-V on a cluster": 2.98}, "agreement": "The slab's 3 methods with dispersion span 0.18 eV, or 6% of r²SCAN+rVV10's value.", "zero_point_term_to_add_eV": {"r²SCAN+rVV10": -0.07}}, {"quantity": "reverse barrier", "definition": "The energy of the saddle less that of the path's end.", "eV": {"r²SCAN+rVV10": 1.36, "CCSD(T) on a cluster": 1.53, "HSE06-D3(BJ)": 1.27, "rev-vdW-DF2": 1.25, "RPBE": 1.53, "ωB97M-V on a cluster": 1.42}, "agreement": "The slab's 3 methods with dispersion span 0.11 eV, or 8% of r²SCAN+rVV10's value.", "zero_point_term_to_add_eV": {"r²SCAN+rVV10": -0.04}}, {"quantity": "reaction energy", "definition": "The energy of the products apart less that of the surface before the step. It's negative where the step releases energy. The surface after was relaxed from this path's end, and may not be in its lowest form.", "eV": {"r²SCAN+rVV10": 1.67, "CCSD(T) on a cluster": 1.76, "HSE06-D3(BJ)": 1.81, "rev-vdW-DF2": 1.64, "RPBE": 1.27, "ωB97M-V on a cluster": 1.76}, "agreement": "The slab's 3 methods with dispersion agree on the sign, and span 0.17 eV, or 10% of r²SCAN+rVV10's value. RPBE, without dispersion, has the same sign as r²SCAN+rVV10.", "zero_point_term_to_add_eV": {"r²SCAN+rVV10": -0.05}}, {"quantity": "reaction energy before anything leaves", "definition": "The energy of the path's end less that of the surface before the step.", "eV": {"r²SCAN+rVV10": 1.51, "CCSD(T) on a cluster": 1.56, "HSE06-D3(BJ)": 1.58, "rev-vdW-DF2": 1.45, "RPBE": 1.34, "ωB97M-V on a cluster": 1.55}, "agreement": "The slab's 3 methods with dispersion agree on the sign, and span 0.13 eV, or 9% of r²SCAN+rVV10's value. RPBE, without dispersion, has the same sign as r²SCAN+rVV10.", "zero_point_term_to_add_eV": {"r²SCAN+rVV10": -0.03}}, {"quantity": "desorption energy of what leaves", "definition": "The energy of the products apart less that of the path's end. It includes the surface's relaxation afterwards, and no barrier to it was searched for.", "eV": {"r²SCAN+rVV10": 0.16, "CCSD(T) on a cluster": 0.2, "HSE06-D3(BJ)": 0.23, "rev-vdW-DF2": 0.19, "RPBE": -0.07, "ωB97M-V on a cluster": 0.21}, "agreement": "The slab's 3 methods with dispersion agree on the sign, and span 0.07 eV, or 44% of r²SCAN+rVV10's value. RPBE, without dispersion, has the opposite sign to r²SCAN+rVV10.", "zero_point_term_to_add_eV": {"r²SCAN+rVV10": -0.02}}], "rate_constants": {"about": "log₁₀ of rates in s⁻¹ over one saddle at one site, by harmonic transition-state theory. Each takes its method's energies, and r²SCAN+rVV10's quantum vibrations of the atoms that the zero-point terms cover, with those under 50 cm⁻¹ raised to that. The spread is that of the methods with dispersion. It isn't the whole error, since tunnelling, other paths, anharmonic motion and the other atoms' entropy are left out. None is given where a barrier is too low for the theory, or from a molecule that the method binds by under 3kT. They haven't been checked against measurements, and aren't rates of growth or etching.", "tables": [{"of": "From the surface before the step over the saddle.", "rates": [{"celsius": 400, "log10_per_second": {"r²SCAN+rVV10": -8.2, "CCSD(T) on a cluster": -9.8, "HSE06-D3(BJ)": -8.0, "rev-vdW-DF2": -6.9, "RPBE": -8.1, "ωB97M-V on a cluster": -8.9}, "spread_in_decades": 2.9}, {"celsius": 600, "log10_per_second": {"r²SCAN+rVV10": -3.3, "CCSD(T) on a cluster": -4.5, "HSE06-D3(BJ)": -3.2, "rev-vdW-DF2": -2.3, "RPBE": -3.3, "ωB97M-V on a cluster": -3.9}, "spread_in_decades": 2.2}, {"celsius": 800, "log10_per_second": {"r²SCAN+rVV10": -0.2, "CCSD(T) on a cluster": -1.2, "HSE06-D3(BJ)": -0.1, "rev-vdW-DF2": 0.6, "RPBE": -0.2, "ωB97M-V on a cluster": -0.7}, "spread_in_decades": 1.8}, {"celsius": 1000, "log10_per_second": {"r²SCAN+rVV10": 1.9, "CCSD(T) on a cluster": 1.0, "HSE06-D3(BJ)": 1.9, "rev-vdW-DF2": 2.6, "RPBE": 1.9, "ωB97M-V on a cluster": 1.5}, "spread_in_decades": 1.6}]}, {"of": "Backwards from the path's end over the saddle. The molecule can desorb instead, so this doesn't rank gases by how readily they react.", "rates": [{"celsius": 400, "log10_per_second": {"r²SCAN+rVV10": null, "CCSD(T) on a cluster": 0.0, "HSE06-D3(BJ)": 2.0, "rev-vdW-DF2": null, "RPBE": null, "ωB97M-V on a cluster": 0.8}}]}]}, "notes": ["HSE06-D3(BJ)'s exact exchange is on VASP's coarser grid (PRECFOCK = Fast). "], "states": {"about": "All of these are r²SCAN+rVV10's, unless a key names another method. An atom's number is its place in the cell, and a bonded neighbour is any atom within about 1.3 times the sum of the covalent radii, which at a saddle can be a mere contact. Energies count from the surface before the step, with any arriving gas far away. An imaginary wavenumber is from DFT's curvature along a direction that the optimiser's model gave, so its size is roughly a lower limit. Stiff vibrations are the harmonic ones above 1300 cm⁻¹, of the atoms around the reacting bonds alone. A slab's gap and edges are those of the whole thin slab at its k-points, surface states and underside included, so they aren't the material's own. Those points omit Γ, so they can overstate even the slab's gap, and serve only to compare states. Where a molecule has no bound empty level, its LUMO is a state of its box. The dipole is the whole cell's, and is positive where its positive end is on top. Bader's charges are left out where their basins were doubtful, and on a slab with covalent bonds between like atoms, where their signs can mislead. Hirshfeld's are on another scale, and are usually several times smaller. ", "in_order": [{"state": "the surface before the step", "is": "a minimum", "energy_eV": 0.0, "lengths_Å": {"Si85–H83": 4.04, "Si84–Si2": 3.62, "Si84–Si85": 2.34, "Si2–H83": 1.5}, "stiff_vibrations_per_cm": [2143, 2150, 2184, 2204, 2210, 2218, 2224], "bonded_neighbours_Å": {"Si2": "H83 1.50, Si14 2.34, Si5 2.35, Si4 2.35", "H83": "Si2 1.50", "Si84": "H89 1.48, H90 1.49, Si85 2.34, Si5 2.35", "Si85": "H87 1.48, H88 1.48, H86 1.49, Si84 2.34"}, "hirshfeld_charges_e": {"Si2": 0.06, "H83": -0.07, "Si84": 0.14, "Si85": 0.21}, "gap_eV": {"r²SCAN+rVV10": 2.05, "HSE06-D3(BJ)": 2.49}, "band_edges_from_the_vacuum_eV": {"r²SCAN+rVV10": {"highest_filled": -5.31, "lowest_empty": -3.26}, "HSE06-D3(BJ)": {"highest_filled": -5.55, "lowest_empty": -3.06}}, "dipole_e_Å": -0.01}, {"state": "the path's start", "is": "a minimum", "energy_eV": 0.0, "lengths_Å": {"Si85–H83": 3.21, "Si84–Si2": 3.8, "Si84–Si85": 2.34, "Si2–H83": 1.49}}, {"state": "the saddle", "is": "a saddle", "energy_eV": 2.88, "lengths_Å": {"Si85–H83": 1.58, "Si84–Si2": 2.8, "Si84–Si85": 2.97, "Si2–H83": 1.72}, "angles_deg": {"Si84–Si85–H83": 85, "Si2–H83–Si85": 124, "Si85–Si84–Si2": 61, "H83–Si2–Si84": 88}, "imaginary_wavenumber_per_cm": 379, "stiff_vibrations_per_cm": [1680, 2065, 2096, 2160, 2178, 2215, 2259], "bonded_neighbours_Å": {"Si2": "H83 1.72, Si5 2.31, Si4 2.35, Si14 2.39, Si84 2.80, Si85 2.92", "H83": "Si85 1.58, Si2 1.72", "Si84": "H90 1.49, H89 1.50, Si5 2.34, Si2 2.80", "Si85": "H86 1.48, H87 1.48, H88 1.51, H83 1.58, Si2 2.92"}, "hirshfeld_charges_e": {"Si2": 0.1, "H83": -0.06, "Si84": 0.06, "Si85": 0.28}, "gap_eV": {"r²SCAN+rVV10": 1.31, "HSE06-D3(BJ)": 1.73}, "dipole_e_Å": -0.01}, {"state": "the path's end", "is": "a minimum", "energy_eV": 1.51, "lengths_Å": {"Si85–H83": 1.48, "Si84–Si2": 2.32, "Si84–Si85": 4.69, "Si2–H83": 3.93}, "stiff_vibrations_per_cm": [2152, 2193, 2221, 2224, 2234, 2237, 2237], "bonded_neighbours_Å": {"Si2": "Si84 2.32, Si14 2.33, Si5 2.34, Si4 2.34", "H83": "Si85 1.48", "Si84": "H89 1.48, H90 1.48, Si2 2.32, Si5 2.33", "Si85": "H83 1.48, H87 1.48, H86 1.48, H88 1.48"}, "hirshfeld_charges_e": {"Si2": -0.02, "H83": -0.08, "Si84": 0.17, "Si85": 0.28}, "gap_eV": {"r²SCAN+rVV10": 1.91, "HSE06-D3(BJ)": 2.34}, "dipole_e_Å": 0.04}, {"state": "the surface after the step", "is": "a minimum", "lengths_Å": {"Si84–Si2": 2.33}, "stiff_vibrations_per_cm": [2151, 2194, 2222], "bonded_neighbours_Å": {"Si2": "Si14 2.33, Si84 2.33, Si5 2.34, Si4 2.34", "Si84": "H90 1.48, H89 1.48, Si5 2.33, Si2 2.33"}, "hirshfeld_charges_e": {"Si2": -0.02, "Si84": 0.17}, "gap_eV": {"r²SCAN+rVV10": 1.91, "HSE06-D3(BJ)": 2.34}, "band_edges_from_the_vacuum_eV": {"r²SCAN+rVV10": {"highest_filled": -5.09, "lowest_empty": -3.18}, "HSE06-D3(BJ)": {"highest_filled": -5.32, "lowest_empty": -2.98}}, "dipole_e_Å": 0.05}, {"state": "the leaving gas", "is": "a molecule of SiH₄", "lengths_Å": {"Si85–H83": 1.48}, "stiff_vibrations_per_cm": [2233, 2243, 2244, 2245], "bonded_neighbours_Å": {"H83": "Si85 1.48", "Si85": "H87 1.48, H88 1.48, H83 1.48, H86 1.48"}, "hirshfeld_charges_e": {"H83": -0.07, "Si85": 0.29}, "homo_lumo_gap_eV": {"r²SCAN+rVV10": 8.75, "HSE06-D3(BJ)": 9.01}}]}, "structures": {"about": "Positions in Å of the reacting groups and the atoms that hold them, with the vacuum along +z. The slab is periodic in its plane, so two bonded atoms may be printed a cell apart. The minima and saddles are r²SCAN+rVV10's.", "the path's start": "Si2 3.85 1.36 14.85; Si4 1.93 2.70 14.87; Si5 5.78 2.70 14.91; Si14 3.85 0.00 12.95; H83 3.84 0.47 16.06; Si84 5.96 3.62 17.07; Si85 4.93 2.14 18.57; H86 5.22 2.56 19.97; H87 3.46 2.15 18.37; H88 5.44 0.76 18.37; H89 7.41 3.70 17.41; H90 5.38 4.97 17.24", "the saddle": "Si2 3.92 1.49 14.82; Si4 1.91 2.70 14.90; Si5 5.82 2.79 14.90; Si14 3.81 -0.02 12.97; H83 3.86 0.08 15.81; Si84 4.89 2.90 17.04; Si85 3.95 0.10 17.39; H86 5.35 0.19 17.85; H87 2.83 0.78 18.06; H88 3.62 -1.37 17.46; H89 5.97 2.98 18.07; H90 4.10 4.16 17.16", "the path's end": "Si2 3.84 1.37 14.79; Si4 1.94 2.73 14.82; Si5 5.77 2.71 14.80; Si14 3.83 -0.09 12.98; H83 3.86 -1.04 17.90; Si84 4.80 2.01 16.81; Si85 2.97 -1.83 18.78; H86 3.52 -1.83 20.16; H87 1.62 -1.22 18.79; H88 2.88 -3.23 18.29; H89 5.71 1.19 17.63; H90 3.89 2.83 17.65"}, "notes_on_the_results": {"doubts": ["Another proposed path, which might be lower, came to nothing in DFT. It reacted in another way first."]}, "run_times": ["relaxations with the learned potential PET-MAD and D3(BJ) (90 atoms): 29 s on 8 vCPUs (AMD EPYC).", "search for the step's paths with the learned potential PET-MAD and D3(BJ) (90 atoms): 2,517 s on 16 vCPUs (AMD EPYC).", "single points of a molecule or a capped cluster in HSE06-D3(BJ), ωB97M-V, r²SCAN+rVV10, in a triple-zeta basis, in PySCF, 5 runs (5 to 20 atoms): 16 to 163 s each on 8 vCPUs (AMD EPYC).", "CCSD(T) of a molecule or a capped cluster in a triple-zeta basis, with MP2 in a quadruple-zeta one, in PySCF, 5 runs (5 to 20 atoms): 10 to 326 s each on 8 vCPUs (AMD EPYC)."]}